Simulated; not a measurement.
{"formula": "Ti2MnFe", "space_group": "P4/mmm", "property": "orbital make-up of the electronic states", "method": {"name": "r²SCAN, with Löwdin's projections of the states", "program": "our DFT code", "known_error": "In our tests on 61 crystals, our DFT code and VASP agreed within 0.05 eV on a centre and 1 point on a share nine times in ten, but another choice of orbitals often changes a share by 10 to 60% of itself, and typically moves a centre by 0.1 eV, or by 0.3 for an early metal's d and 0.7 for a metal's p."}, "notes": ["Our DFT code projects the states on free atoms' orbitals, made orthogonal by Löwdin's method, and our own script averages over energy, so counts and shares are approximate.", "A shell's centre is the mean energy of the middle 80% of its filled states, over all its element's atoms, and its marks are the means around their 10% and 90% points. Its count includes its share of the bonds, so a formally empty shell has one too.", "Energies are from the Fermi level, and states are counted down to −12 eV, or −17 for Ti 3d. A shell may have gaps between its marks, so its centre is a mean and needn't be a level. Weight in a distant band can pull a mark far out, and the centre too.", "Densities of states are of both spins, and are converged to about 5%, except beside narrow peaks and in dips. Those at the Fermi level are averaged over about 0.1 eV, so beside a steep edge they take in its tail.", "The rest of the states lies in shells that aren't named, such as most elements' outer s, or in no orbital, as between the atoms. Most metals' empty p shells aren't projected on, so their neighbours' counts and shares take in part of that weight.", "The remaining notes are on the crystal's structure and ground state.", "r²SCAN puts the magnetic metals Cr, Fe and Co too low in energy beside many of their compounds, so one that has been made can seem unstable, most of all where that element is among its competing phases.", "r²SCAN can give a metal moments that are too large, or that the real one lacks, and can choose the wrong order."], "structure": {"cell": {"a": 2.992, "c": 6.177}, "sites": [["Ti", "2g", 0, 0, 0.2608], ["Mn", "1c", 0.5, 0.5, 0], ["Fe", "1d", 0.5, 0.5, 0.5]], "relaxed_in": "r²SCAN", "starting_structure": "a calculated one from the Open Quantum Materials Database"}, "values": {"filled_shells": {"Ti 3d": {"electrons_per_atom": 2.9, "centre_eV": -1.85, "lower_mark_eV": -3.5, "upper_mark_eV": -0.4}, "Mn 3d": {"electrons_per_atom": 5.8, "centre_eV": -2.1, "lower_mark_eV": -3.3, "upper_mark_eV": -0.6}, "Fe 3d": {"electrons_per_atom": 6.9, "centre_eV": -1.95, "lower_mark_eV": -3.3, "upper_mark_eV": -0.7}}, "states_at_the_fermi_level_per_eV_per_atom": 0.82, "mean_states_per_eV_per_atom_in_ranges_from_the_fermi_level": {"−1.5 to 0 eV": 1.18, "−0.3 to 0 eV": 0.94, "0 to 0.3 eV": 0.67, "0 to 1.5 eV": 0.77}, "shares_at_the_fermi_level_percent": {"Ti 3d": 38, "Mn 3d": 27, "Fe 3d": 18, "the rest": 17}, "states_at_the_fermi_level_per_eV_per_atom_of_its_element": {"Ti 3d": 0.62, "Mn 3d": 0.88, "Fe 3d": 0.6}}, "ground_state": {"method": "r²SCAN", "program": "our DFT code", "energy_above_hull_meV_per_atom": 9, "magnetic_order": "ferrimagnetic"}, "notes_on_the_results": {"notes": ["Within 1.5 eV of the Fermi level the density of states, per eV and atom and averaged over about 0.1 eV, is highest (1.67) at the lower end of that range. Within 1.5 eV of the Fermi level it is lowest (0.60) at +0.55 eV."]}, "run_times": {"this_property": ["Our DFT code, r²SCAN single point with density of states (4 atoms, 864 k-points, 5,324-point k-mesh for the density of states, spin-polarised): 55 s on 4 vCPUs (AMD EPYC)."]}}